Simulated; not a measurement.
{"formula": "La2Mn2C2N", "space_group": "C2/m", "property": "orbital make-up of the electronic states", "method": {"name": "r²SCAN, with Löwdin's projections of the states", "program": "our DFT code", "known_error": "In our tests on 61 crystals, our DFT code and VASP agreed within 0.05 eV on a centre and 1 point on a share nine times in ten, but another choice of orbitals often changes a share by 10 to 60% of itself, and typically moves a centre by 0.1 eV, or by 0.3 for an early metal's d and 0.7 for a metal's p."}, "notes": ["Our DFT code projects the states on free atoms' orbitals, made orthogonal by Löwdin's method, and our own script averages over energy, so counts and shares are approximate.", "A shell's centre is the mean energy of the middle 80% of its filled states, over all its element's atoms, and its marks are the means around their 10% and 90% points. Its count includes its share of the bonds, so a formally empty shell has one too.", "What a shell has below the lowest energy that is counted, as in the 2s bands of N, O and F, is left out, so its count can be short.", "Energies are from the Fermi level, and states are counted down to −12 eV. A shell may have gaps between its marks, so its centre is a mean and needn't be a level. Weight in a distant band can pull a mark far out, and the centre too.", "Densities of states are of both spins, and are converged to about 5%, except beside narrow peaks and in dips. Those at the Fermi level are averaged over about 0.1 eV, so beside a steep edge they take in its tail.", "The rest of the states lies in shells that aren't named, such as most elements' outer s, or in no orbital, as between the atoms. Most metals' empty p shells aren't projected on, so their neighbours' counts and shares take in part of that weight.", "The d shell of La is wide enough to take in part of the neighbours' states, so its weight in the filled states and at the Fermi level can be too high.", "The f shell of La is empty in the free atom, so its count is mixed in from other states, and its weight in the filled states and at the Fermi level depends much on the projection.", "The remaining notes are on the crystal's structure and ground state.", "r²SCAN can give a metal moments that are too large, or that the real one lacks, and can choose the wrong order."], "values": {"filled_shells": {"La 5d": {"electrons_per_atom": 1.9, "centre_eV": -3.05, "lower_mark_eV": -7.7, "upper_mark_eV": -0.6}, "La 4f": {"electrons_per_atom": 0.2, "centre_eV": -2.14, "lower_mark_eV": -5.5, "upper_mark_eV": -0.3}, "Mn 3d": {"electrons_per_atom": 5.5, "centre_eV": -2.92, "lower_mark_eV": -5.4, "upper_mark_eV": -0.7}, "C 2p": {"electrons_per_atom": 3.3, "centre_eV": -3.19, "lower_mark_eV": -4.8, "upper_mark_eV": -1.1}, "N 2p": {"electrons_per_atom": 4.0, "centre_eV": -4.55, "lower_mark_eV": -5.8, "upper_mark_eV": -2.2}}, "states_at_the_fermi_level_per_eV_per_atom": 0.39, "mean_states_per_eV_per_atom_in_ranges_from_the_fermi_level": {"−1.5 to 0 eV": 0.48, "−0.3 to 0 eV": 0.33, "0 to 0.3 eV": 0.48, "0 to 1.5 eV": 0.61}, "shares_at_the_fermi_level_percent": {"Mn 3d": 44, "La 5d": 25, "C 2p": 15, "La 4f": 6, "N 2p": 4, "the rest": 6}, "states_at_the_fermi_level_per_eV_per_atom_of_its_element": {"La 5d": 0.34, "La 4f": 0.087, "Mn 3d": 0.6, "C 2p": 0.2, "N 2p": 0.11}}, "structure": {"cell": {"a": 10.56, "b": 3.47, "c": 6.523, "beta": 121.95}, "sites": [["La", "4i", 0.4339, 0, 0.6707], ["Mn", "4i", 0.2002, 0, 0.081], ["C", "4i", 0.1958, 0, 0.7577], ["N", "2a", 0, 0, 0]], "relaxed_in": "r²SCAN", "starting_structure": "a calculated one from the Alexandria database"}, "ground_state": {"method": "r²SCAN", "program": "our DFT code", "energy_above_hull_meV_per_atom": 117, "magnetic_order": "antiferromagnetic"}, "notes_on_the_results": {"notes": ["Within 1.5 eV of the Fermi level the density of states, per eV and atom and averaged over about 0.1 eV, is highest (1.00) at +1.45 eV. Within 1.5 eV of the Fermi level it is lowest (0.31) at −1.45 eV."]}, "run_times": {"this_property": ["Our DFT code, r²SCAN single point with density of states (7 atoms, 12×12×12 k-mesh, 21×21×21 k-mesh for the density of states, spin-polarised): 4.2 min on 16 vCPUs (AMD EPYC)."]}}